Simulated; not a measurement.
{"formula": "LaC2", "space_group": "I4/mmm", "property": "relaxed structure and formation energy", "method": {"name": "r²SCAN", "program": "dft", "known_error": "On alloys and other crystals with few anions or none in our tests, it missed measured formation enthalpies by 0.05 eV per atom and volumes by 1.5% on average."}, "notes": ["A learned potential took the relaxation's first steps, and DFT finished it. No distortion of lower symmetry was looked for, except any that an order of spins or orbitals brings, so the crystal may be unstable against one.", "The hull is built from a list of measured and predicted phases of these elements, in the same method. Most of those were relaxed by a learned potential and then loosely by DFT, which in a few left the potential's cell as it was.", "The states at the Fermi level are averaged over about 0.1 eV."], "values": {"formation_energy_eV_per_atom": -0.322, "energy_above_hull_meV_per_atom": 0, "cohesive_energy_eV_per_atom": 6.71, "band_gap_eV": 0.0, "states_at_fermi_level_per_eV_per_atom": 0.33, "unenhanced_sommerfeld_coefficient_mJ_per_K2_per_mol_of_atoms": 0.78, "density_g_per_cm3": 5.26, "volume_Å3_per_atom": 17.13, "magnetic_order": "none", "dimensions_of_bonding": 3, "is_polar": false, "nearest_neighbours_Å": {"C–C": 1.29, "La–C": 2.64}, "neighbours": {"La": "10 C (2 at 2.64 and 8 at 2.87 Å) and 4 La at 3.95 Å", "C": "1 C at 1.29 Å and 5 La (1 at 2.64 and 4 at 2.87 Å)"}, "lowest_mixture_of_other_formulas": [{"formula": "La4C7", "space_group": "P2_1/c", "share_of_atoms": 0.815, "formation_energy_eV_per_atom": -0.325, "structure_is_by_analogy": true}, {"formula": "LaC4", "space_group": "C2/m", "share_of_atoms": 0.185, "formation_energy_eV_per_atom": -0.221, "structure_is_from": "our own calculations"}], "energy_above_that_mixture_meV_per_atom": -16}, "measured": ["Measured at an unlisted temperature: a = 3.934 Å and c = 6.572 Å (Atoji et al., Journal of the American Chemical Society 80, 1804, 1958; COD 4124622). The relaxed volume is 1.1% larger. In the measured cell, the relaxed fractional coordinates put every atom within 0.01 Å of its measured place.", "The measured bulk modulus is 76.3 ± 9 GPa, at room temperature, by x-ray diffraction under pressure, on an impurity phase in a La₂C₃ powder (Wang et al., arXiv:cond-mat/0503597, 2005).", "The measured superconducting critical temperature is 1.6 K (quoted by Kawashima et al., arXiv:1210.4624, 2012).", "Measured: band gap 0 eV (tI6 (CaC2 type), a metal, no gap).", "Measured: density 5290 kg/m³ (CaC2 type).", "Measured: density 5.35 g/cm³ (293 K).", "Measured: formation enthalpy -17 kcal/mol (298 K).", "Measured: volume 16.95 Å³/atom (diffraction)."], "structure": {"cell": {"a": 3.953, "c": 6.577}, "sites": [["La", "2a", 0, 0, 0], ["C", "4e", 0, 0, 0.4022]], "relaxed_in": "r²SCAN", "before_relaxation": {"source": "a measured one from the Crystallography Open Database", "space_group": "I4/mmm", "cell": {"a": 3.934, "c": 6.572}, "sites": [["La", "2a", 0, 0, 0], ["C", "4e", 0, 0, 0.403]]}}, "notes_on_the_results": {"notes": ["The formation energy is relative to double hcp La and graphite.", "Another structure of this formula, one from Alexandria in space group C2/c, lies 2 meV per atom below the crystal, which counts as a tie, and has nearly the same volume.", "The relaxed crystal is itself among the listed phases, one from the Materials Project, and the Materials Project or the COD lists a sample in its space group.", "No lower state came from starting with parallel spins."]}, "run_times": {"relaxation_and_ground_state": ["r²SCAN single point, 4 runs (3 atoms): from 2 s (200 k-points, spin-polarised) to 6 s (600 k-points, spin-polarised, light settings) on 4 vCPUs (AMD EPYC), summing to 15 s.", "r²SCAN relaxation (3 atoms, 800 k-points, 5 steps): 6 s on 4 vCPUs (AMD EPYC).", "r²SCAN relaxation (3 atoms, 4,000 k-points, 5 steps): 7 s on 16 vCPUs (AMD EPYC).", "r²SCAN single point with band energies (3 atoms, 800 k-points, bands at 349 k-points): 3 s on 4 vCPUs (AMD EPYC).", "Together these used 3.5 vCPU-minutes."]}}